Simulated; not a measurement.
{"formula": "Bi6WO12", "space_group": "R-3", "property": "electric field gradients and quadrupole couplings", "method": {"name": "r²SCAN", "program": "dft", "known_error": "In our tests on 74 crystals, 83 quadrupole couplings of various elements lay typically 10% from the measured ones, and within 25% four times in five, though small ones can be far off."}, "notes": ["The gradients are for atoms at rest. Vzz is the tensor's principal value of largest size. A coupling is the size of eQVzz/h, for the isotope's tabulated quadrupole moment Q (Stone, IAEA, INDC(NDS)-0833, 2021, and for Bi arXiv:2503.19488). A site's number counts its element's sites in the structure's order. The gradients are calculated with harder PAW data than usual, which can change the gradients at elements other than Bi by about a tenth.", "Spin–orbit coupling is left out, which can move the gradients at and beside Bi and W. In our tests it moved some heavy elements' by next to nothing, and Bi's in Bi₂Se₃ by over half.", "The remaining notes are on the crystal's structure and ground state.", "With spin–orbit coupling a gap in r²SCAN is usually too narrow, so it needn't be nearer the real one than the gap without."], "caution": "Some of these results are doubtful; see the notes after them.", "structure": {"cell": {"a": 10.446, "c": 9.353}, "sites": [["Bi", "18f", 0.0466, 0.2374, 0.6599], ["W", "3a", 0, 0, 0], ["O", "18f", 0.041, 0.1686, 0.8835], ["O", "18f", 0.0394, 0.1994, 0.3861]], "relaxed_in": "r²SCAN", "starting_structure": "a calculated one from the Alexandria database"}, "values": {"sites": {"Bi": {"Vzz_1e21_V_per_m2": -31.2, "asymmetry": 0.68, "Vzz_axis": "at 52° to its shortest bond (to O)", "isotope": "209Bi", "quadrupole_coupling_size_MHz": 319, "highest_NQR_line_MHz": 51.1}, "W": {"Vzz_1e21_V_per_m2": 0.88, "asymmetry": 0.0}, "O1": {"Vzz_1e21_V_per_m2": 4.53, "asymmetry": 0.33, "isotope": "17O", "quadrupole_coupling_size_MHz": 2.81, "highest_NQR_line_MHz": 0.825}, "O2": {"Vzz_1e21_V_per_m2": -6.14, "asymmetry": 0.9, "isotope": "17O", "quadrupole_coupling_size_MHz": 3.8, "highest_NQR_line_MHz": 1.02}}}, "ground_state": {"method": "r²SCAN", "program": "dft", "energy_above_hull_meV_per_atom": 13, "magnetic_order": "none"}, "notes_on_the_results": {"notes": ["By Löwdin's projections, Bi's p orbital along the axis of Vzz holds 0.63 electrons, and the two across it 0.52 each on average. These counts move charge from anions to cations, so they compare only between sites with like neighbours, and to about 0.03 electron. So small an imbalance says little about the gradient.", "Where the asymmetry is near 1, Vzz's sign and axis say little.", "The remaining notes are on the crystal's structure and ground state.", "Without spin–orbit coupling, a wide gap in r²SCAN of an oxide of Bi is typically within about 10% of the measured edge of absorption."]}, "run_times": {"this_property": ["r²SCAN single point with electric field gradients (19 atoms, 144 k-points, 800 eV cutoff): 14 s on 16 vCPUs (AMD EPYC).", "r²SCAN single point (19 atoms, 144 k-points): 10 s on 16 vCPUs (Intel Xeon).", "Together these used 6.4 vCPU-minutes."]}}